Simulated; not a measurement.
{"formula": "Mg7Au2", "space_group": "P-3m1", "property": "relaxed structure and formation energy", "method": {"name": "r²SCAN", "program": "our DFT code", "known_error": "On alloys and other crystals with few anions or none in our tests, it missed measured formation enthalpies by 0.05 eV per atom and volumes by 1.5% on average. Its competing phases and elements may have used any of our builds. Put on one zero, their energies agreed within 0.13 meV per atom in nine of ten, but about one magnetic run in fifty ended in another state."}, "notes": ["A learned potential took the relaxation's first steps, and DFT finished it. No distortion of lower symmetry was looked for, except any that an order of spins or orbitals brings, so the crystal may be unstable against one.", "The values with spin–orbit coupling rest on a further run, with no atom moved. All the others leave it out. In our tests on six compounds, our DFT code and VASP differed by 0.01 eV per atom on average in the coupling's effect on the formation energy.", "The hull is built from a list of measured and predicted phases of these elements, in the same method. Most of those were relaxed by a learned potential and then loosely by DFT, which in a few left the potential's cell as it was.", "In our tests the cohesive energies of 22 transition metals missed by 0.4 eV per atom on average, and a compound carries its elements' errors in proportion.", "The states at the Fermi level are averaged over about 0.1 eV.", "A label such as Mg1 counts that element's sites, in the structure's order.", "The formation energy is relative to hcp Mg and fcc Au.", "Our list of phases has no other structure of this formula, so none was compared."], "structure": {"cell": {"a": 4.768, "c": 9.084}, "sites": [["Mg", "1a", 0, 0, 0], ["Mg", "2c", 0, 0, 0.3257], ["Mg", "2d", "1/3", "2/3", 0.1586], ["Mg", "2d", "1/3", "2/3", 0.5443], ["Au", "2d", "1/3", "2/3", 0.84]], "relaxed_in": "r²SCAN", "before_relaxation": {"source": "a calculated one from the Alexandria database", "space_group": "P-3m1", "cell": {"a": 4.795, "c": 9.234}, "sites": [["Mg", "1a", 0, 0, 0], ["Mg", "2c", 0, 0, 0.3252], ["Mg", "2d", "1/3", "2/3", 0.1541], ["Mg", "2d", "1/3", "2/3", 0.5433], ["Au", "2d", "1/3", "2/3", 0.8383]]}}, "values": {"formation_energy_eV_per_atom": -0.311, "energy_above_hull_meV_per_atom": 75, "cohesive_energy_eV_per_atom": 2.4, "band_gap_eV": 0.0, "states_at_fermi_level_per_eV_per_atom": 0.28, "unenhanced_sommerfeld_coefficient_mJ_per_K2_per_mol_of_atoms": 0.66, "density_g_per_cm3": 5.24, "volume_Å3_per_atom": 19.87, "magnetic_order": "none", "formation_energy_with_spin_orbit_eV_per_atom": -0.322, "band_gap_with_spin_orbit_eV": 0.0, "states_at_fermi_level_with_spin_orbit_per_eV_per_atom": 0.29, "dimensions_of_bonding": 3, "is_polar": false, "nearest_neighbours_Å": {"Mg–Au": 2.69, "Mg–Mg": 2.87}, "neighbours": {"Mg1": "8 Mg (2 at 2.96 and 6 at 3.11 Å) and 6 Au at 3.11 Å", "Mg2": "11 Mg at 2.96 to 3.39 Å and 3 Au at 3.14 Å", "Mg3": "4 Au (3 at 2.75 and 1 at 2.89 Å) and 7 Mg (3 at 3.11, 3 at 3.14 and 1 at 3.50 Å)", "Mg4": "1 Au at 2.69 Å and 10 Mg (6 at 2.87 to 3.00 and 4 at 3.39 to 3.50 Å)", "Au": "11 Mg at 2.69 to 3.14 Å"}, "lowest_mixture_of_other_formulas": [{"formula": "Mg3Au", "space_group": "P6_3cm", "share_of_atoms": 0.889, "formation_energy_eV_per_atom": -0.434, "structure_is_from": "the Materials Project"}, {"formula": "Mg", "share_of_atoms": 0.111}], "energy_above_that_mixture_meV_per_atom": 75}, "notes_on_the_results": {"notes": ["No moments survive from a start with parallel spins."]}, "run_times": {"relaxation_and_ground_state": ["The learned potential PET-MAD, first guess at the structure, which DFT may not use (9 atoms): 14 s on 4 vCPUs (AMD EPYC).", "Our DFT code, r²SCAN single point, 4 runs (9 atoms): from 7 s (75 k-points, spin-polarised) to 16 s (576 k-points) on 4 vCPUs (AMD EPYC), summing to 45 s.", "Our DFT code, r²SCAN relaxation (9 atoms, 243 k-points, 5 steps): 9 s on 16 vCPUs (AMD EPYC).", "Our DFT code, r²SCAN single point with band energies (9 atoms, 320 k-points, bands at 161 k-points): 9 s on 16 vCPUs (AMD EPYC).", "Our DFT code, r²SCAN single point with density of states (9 atoms, 144 k-points, 1,152-point k-mesh for the density of states): 9 s on 16 vCPUs (AMD EPYC).", "Our DFT code, r²SCAN+SOC single point with density of states (9 atoms, 144 k-points, 1,152-point k-mesh for the density of states): 19 s on 16 vCPUs (AMD EPYC).", "Together these used 16 vCPU-minutes."]}}